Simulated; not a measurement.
{"formula": "SrAu8Al4", "space_group": "I4/mmm", "property": "orbital make-up of the electronic states", "method": {"name": "r²SCAN, with Löwdin's projections of the states", "program": "our DFT code", "known_error": "In our tests on 61 crystals, our DFT code and VASP agreed within 0.05 eV on a centre and 1 point on a share nine times in ten, but another choice of orbitals often changes a share by 10 to 60% of itself, and typically moves a centre by 0.1 eV, or by 0.3 for an early metal's d and 0.7 for a metal's p."}, "notes": ["Our DFT code projects the states on free atoms' orbitals, made orthogonal by Löwdin's method, and our own script averages over energy, so counts and shares are approximate.", "A shell's centre is the mean energy of the middle 80% of its filled states, over all its element's atoms, and its marks are the means around their 10% and 90% points. Its count includes its share of the bonds, so a formally empty shell has one too.", "Energies are from the Fermi level, and states are counted down to −12 eV, or −17 for Al 3p. A shell may have gaps between its marks, so its centre is a mean and needn't be a level. Weight in a distant band can pull a mark far out, and the centre too.", "Densities of states are of both spins, and are converged to about 5%, except beside narrow peaks and in dips. Those at the Fermi level are averaged over about 0.1 eV, so beside a steep edge they take in its tail.", "The rest of the states lies in shells that aren't named, such as most elements' outer s, or in no orbital, as between the atoms. Most metals' empty p shells aren't projected on, so their neighbours' counts and shares take in part of that weight.", "The empty d shell of Sr is projected on for the shares, and not for the counts.", "The d shell of Sr is wide enough to take in part of the neighbours' states, so its weight at the Fermi level can be too high.", "These states are calculated without spin–orbit coupling, which would split Au 5d."], "structure": {"cell": {"a": 9.179, "c": 5.556}, "sites": [["Sr", "2a", 0, 0, 0], ["Au", "8i", 0.3305, 0, 0], ["Au", "8j", 0.2775, 0.5, 0], ["Al", "8f", 0.25, 0.25, 0.25]], "relaxed_in": "r²SCAN", "starting_structure": "a calculated one from the Alexandria database"}, "values": {"filled_shells": {"Au 5d": {"electrons_per_atom": 9.7, "centre_eV": -5.04, "lower_mark_eV": -6.6, "upper_mark_eV": -3.3}, "Al 3p": {"electrons_per_atom": 2.6, "centre_eV": -4.27, "lower_mark_eV": -8.1, "upper_mark_eV": -0.7}}, "states_at_the_fermi_level_per_eV_per_atom": 0.33, "mean_states_per_eV_per_atom_in_ranges_from_the_fermi_level": {"−1.5 to 0 eV": 0.31, "−0.3 to 0 eV": 0.34, "0 to 0.3 eV": 0.32, "0 to 1.5 eV": 0.28}, "shares_at_the_fermi_level_percent": {"Al 3p": 32, "Au 5d": 18, "Sr 4d": 11, "the rest": 39}, "states_at_the_fermi_level_per_eV_per_atom_of_its_element": {"Sr 4d": 0.49, "Au 5d": 0.1, "Al 3p": 0.34}}, "ground_state": {"method": "r²SCAN", "program": "our DFT code", "energy_above_hull_meV_per_atom": 26, "magnetic_order": "none"}, "notes_on_the_results": {"notes": ["Within 1.5 eV of the Fermi level the density of states, per eV and atom and averaged over about 0.1 eV, is highest (0.34) at −0.20 eV. Within 1.5 eV of the Fermi level it is lowest (0.18) at the upper end of that range."]}, "run_times": {"this_property": ["Our DFT code, r²SCAN single point with density of states, 2 runs (13 atoms, 8×8×8 k-mesh, 14×14×14 k-mesh for the density of states): 35 to 37 s each on 16 vCPUs (AMD EPYC).", "Of these, the runs added for the analysis of the shells (methods run: r²SCAN) used 9.9 vCPU-minutes.", "Of these, the runs added for the analysis of the Fermi level (methods run: r²SCAN) used 9.3 vCPU-minutes.", "A calculation may also rest on runs that weren't added for it."]}}